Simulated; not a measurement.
{"formula": "AlH3", "space_group": "R-3c", "property": "an error bar on a formation energy", "method": {"name": "BEEF-vdW's ensemble, starting from the crystal as relaxed in r²SCAN", "program": "VASP 6.6.1", "settings": {"compare": "elements"}, "run_in": "BEEF-vdW", "as_run": ["Energies in BEEF-vdW, by VASP. Each spread is one standard deviation over its ensemble of functionals, with the structures and densities held.", "The crystal was relaxed again in BEEF-vdW, and its volume grew by 7.4%."], "by_quantity": ["formation energy: BEEF-vdW, with its ensemble's spread"], "in_general": "The crystal, its elements and competing phases are relaxed in BEEF-vdW, a trained functional with an ensemble of variants (Wellendorff et al., 2012). Of our 124 nonmagnetic compounds, 65% had a measured enthalpy within one spread. BEEF-vdW's formation enthalpies were 0.18 eV per atom too shallow for insulators, 0.12 for carbides, nitrides and borides, and about right for intermetallics. The spread misses errors that all variants share, as in NiO. VASP gives the energies, their parts, forces and stresses, and ASE makes the ensemble's members from the parts. Our own scripts step the structures to their minima, take differences between phases, and work out the members' spread and shares."}, "notes": ["Energies in BEEF-vdW, by VASP. Each spread is one standard deviation over its ensemble of functionals, with the structures and densities held.", "It wasn't set against any competing phase."], "values": {"formation_energy_in_BEEF-vdW_in_eV_per_atom": 0.001, "spread_of_the_formation_energy_over_BEEF-vdW's_ensemble_in_eV_per_atom": 0.18}, "structure": {"cell": {"a": 4.434, "c": 11.761}, "sites": [["Al", "6b", 0, 0, 0], ["H", "18e", 0.3728, 0, 0.25]], "relaxed_in": "r²SCAN", "starting_structure": "a calculated one from the Materials Project"}, "notes_on_the_results": {"notes": ["The crystal was relaxed again in BEEF-vdW, and its volume grew by 7.4%.", "Formation energy: 0.001 eV per atom, with a spread of 0.180, from fcc Al (space group Fm-3m) and H₂ molecules."], "on_the_method": {"uncertainty_of_the_calculation": {"formation energy": "0.18 eV per atom"}}}, "run_times": {"this_calculation": ["VASP, BEEF-vdW single point, 2 runs (8 atoms): 8 s (4×4×4 k-mesh, light settings) and 16 s (320 k-points) on 16 vCPUs.", "The learned potential PET-OMat, finite-difference Hessian to precondition DFT's relaxation (8 atoms): 10 s on 4 vCPUs (AMD EPYC).", "VASP, BEEF-vdW relaxation (8 atoms, 4×4×4 k-mesh, 4 steps): 26 s on 16 vCPUs (AMD EPYC).", "VASP, BEEF-vdW single point with its error ensemble, 3 runs: from 16 s (1 atom, 19×19×19 k-mesh) to 2.4 min (2 atoms, 1 k-point) on 16 vCPUs, summing to 3.0 min.", "Together these used 61 vCPU-minutes."]}}